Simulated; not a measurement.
{"formula": "HfNbRu2", "space_group": "Fm-3m", "property": "relaxed structure and formation energy", "method": {"name": "r²SCAN", "program": "dft", "known_error": "On alloys and other crystals with few anions or none in our tests, it missed measured formation enthalpies by 0.05 eV per atom and volumes by 1.5% on average. Its competing phases and elements may have used any of our builds. Put on one zero, their energies agreed within 0.13 meV per atom in nine of ten, but about one magnetic run in fifty ended in another state."}, "notes": ["A learned potential took the relaxation's first steps, and DFT finished it. No distortion of lower symmetry was looked for, except any that an order of spins or orbitals brings, so the crystal may be unstable against one.", "The values with spin–orbit coupling rest on a further run, with no atom moved and the spins started along c. All the others leave it out.", "The hull is built from a list of measured and predicted phases of these elements, in the same method. Most of those were relaxed by a learned potential and then loosely by DFT, which in a few left the potential's cell as it was.", "In our tests the cohesive energies of 22 transition metals missed by 0.4 eV per atom on average, and a compound carries its elements' errors in proportion.", "The states at the Fermi level are averaged over about 0.1 eV.", "The formation energy is relative to hcp Hf, bcc Nb and hcp Ru.", "Our list of phases has no other structure of this formula, so none was compared.", "The relaxed crystal is itself among the listed phases, one from the Materials Project."], "caution": "Some of these results are doubtful; see the notes after them.", "values": {"formation_energy_eV_per_atom": -0.525, "energy_above_hull_meV_per_atom": 62, "cohesive_energy_eV_per_atom": 6.87, "band_gap_eV": 0.0, "states_at_fermi_level_per_eV_per_atom": 0.78, "unenhanced_sommerfeld_coefficient_mJ_per_K2_per_mol_of_atoms": 1.84, "density_g_per_cm3": 12.07, "volume_Å3_per_atom": 16.28, "magnetic_order": "ferromagnetic", "kind_of_order_is_decided_in_this_method": false, "net_moment_μB_per_formula_unit": 0.27, "formation_energy_with_spin_orbit_eV_per_atom": -0.531, "band_gap_with_spin_orbit_eV": 0.0, "states_at_fermi_level_with_spin_orbit_per_eV_per_atom": 0.77, "dimensions_of_bonding": 3, "is_polar": false, "nearest_neighbours_Å": {"Hf–Ru": 2.77, "Nb–Ru": 2.77}, "neighbours": {"Hf": "8 Ru at 2.77 Å and 6 Nb at 3.19 Å", "Nb": "8 Ru at 2.77 Å and 6 Hf at 3.19 Å", "Ru": "4 Nb at 2.77 Å, 4 Hf at 2.77 Å and 6 Ru at 3.19 Å"}, "lowest_mixture_of_other_formulas": [{"formula": "NbRu", "space_group": "Immm", "share_of_atoms": 0.5, "formation_energy_eV_per_atom": -0.309, "structure_is_by_analogy": true}, {"formula": "HfRu", "space_group": "Pm-3m", "share_of_atoms": 0.5, "formation_energy_eV_per_atom": -0.864, "structure_is_from": "the Materials Project"}], "energy_above_that_mixture_meV_per_atom": 62}, "structure": {"cell": {"a": 6.387}, "sites": [["Hf", "4a", 0, 0, 0], ["Nb", "4b", 0.5, 0.5, 0.5], ["Ru", "8c", 0.25, 0.25, 0.25]], "relaxed_in": "r²SCAN", "before_relaxation": {"source": "a calculated one from the Materials Project", "space_group": "Fm-3m", "cell": {"a": 6.396}, "sites": [["Hf", "4a", 0, 0, 0], ["Nb", "4b", 0.5, 0.5, 0.5], ["Ru", "8c", 0.25, 0.25, 0.25]]}}, "notes_on_the_results": {"notes": ["The magnetic order is undecided, since the lowest states are too close to rank with confidence. DFT often gives a metal weak moments that the real one lacks, so this one's may not be real."]}, "run_times": {"relaxation_and_ground_state": ["The learned potential PET-MAD, first guess at the structure, which DFT may not use (4 atoms): 10 s on 4 vCPUs (Intel Xeon).", "r²SCAN single point, 17 runs: from 6 s (4 atoms, 8×8×8 k-mesh, light settings) to 31 s (8 atoms, 256 k-points, spin-polarised, light settings) on 4 vCPUs (AMD EPYC), summing to 4.5 min.", "r²SCAN relaxation, 2 runs (4 atoms): 10 s (8×8×8 k-mesh, 5 steps) and 16 s (15×15×15 k-mesh, 4 steps) on 4 vCPUs (AMD EPYC).", "r²SCAN relaxation, 2 runs (4 atoms, 15×15×15 k-mesh, spin-polarised, 2 steps): 8 to 11 s each on 16 vCPUs (AMD EPYC).", "r²SCAN single point with band energies (4 atoms, 15×15×15 k-mesh, bands at 132 k-points, spin-polarised): 28 s on 4 vCPUs (AMD EPYC).", "r²SCAN single point with density of states (4 atoms, 13×13×13 k-mesh, spin-polarised): 16 s on 4 vCPUs (AMD EPYC).", "r²SCAN+SOC single point with density of states (4 atoms, 13×13×13 k-mesh): 24 s on 16 vCPUs (AMD EPYC).", "Together these used 35 vCPU-minutes."]}}